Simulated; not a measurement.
{"formula": "BaCu2Sn2", "space_group": "I4/mmm", "property": "relaxed structure and formation energy", "method": {"name": "r²SCAN", "program": "dft", "known_error": "On alloys and other crystals with few anions or none in our tests, it missed measured formation enthalpies by 0.05 eV per atom and volumes by 1.5% on average. Its competing phases and elements may have used any of our builds. Put on one zero, their energies agreed within 0.13 meV per atom in nine of ten, but about one magnetic run in fifty ended in another state."}, "notes": ["A learned potential took the relaxation's first steps, and DFT finished it. No distortion of lower symmetry was looked for, except any that an order of spins or orbitals brings, so the crystal may be unstable against one.", "The values with spin–orbit coupling rest on a further run, with no atom moved. All the others leave it out.", "The hull is built from a list of measured and predicted phases of these elements, in the same method. Most of those were relaxed by a learned potential and then loosely by DFT, which in a few left the potential's cell as it was.", "In our tests the cohesive energies of 22 transition metals missed by 0.4 eV per atom on average, and a compound carries its elements' errors in proportion.", "The states at the Fermi level are averaged over about 0.1 eV.", "The formation energy is relative to bcc Ba, fcc Cu and grey Sn.", "r²SCAN puts grey tin, the reference for Sn, about 0.1 eV per atom too far below white tin, the metal (against the real difference in Mehl et al., arXiv:2010.07168). So a metal's formation energy can be about 0.1 eV too high for each Sn atom, as our fit to measured intermetallics also finds, with a wide scatter. That changes its energy above the hull only where elemental Sn is a competing phase."], "values": {"formation_energy_eV_per_atom": -0.362, "energy_above_hull_meV_per_atom": 56, "cohesive_energy_eV_per_atom": 3.63, "band_gap_eV": 0.0, "states_at_fermi_level_per_eV_per_atom": 0.38, "unenhanced_sommerfeld_coefficient_mJ_per_K2_per_mol_of_atoms": 0.88, "density_g_per_cm3": 6.97, "volume_Å3_per_atom": 23.92, "magnetic_order": "none", "formation_energy_with_spin_orbit_eV_per_atom": -0.363, "band_gap_with_spin_orbit_eV": 0.0, "states_at_fermi_level_with_spin_orbit_per_eV_per_atom": 0.38, "dimensions_of_bonding": 3, "is_polar": false, "nearest_neighbours_Å": {"Cu–Sn": 2.64, "Ba–Cu": 3.62}, "neighbours": {"Ba": "8 Cu at 3.62 Å and 8 Sn at 3.62 Å [2 more Sn at 4.02 Å]", "Cu": "4 Sn at 2.64 Å, 4 Cu at 3.29 Å and 4 Ba at 3.62 Å", "Sn": "4 Cu at 2.64 Å, 1 Sn at 3.04 Å and 4 Ba at 3.62 Å [1 more Ba at 4.02 Å]"}, "lowest_mixture_of_other_formulas": [{"formula": "BaSn2", "space_group": "P-3m1", "share_of_atoms": 0.6, "formation_energy_eV_per_atom": -0.696, "structure_is_from": "the Materials Project"}, {"formula": "Cu", "share_of_atoms": 0.4}], "energy_above_that_mixture_meV_per_atom": 56}, "structure": {"cell": {"a": 4.646, "c": 11.079}, "sites": [["Ba", "2a", 0, 0, 0], ["Cu", "4d", 0, 0.5, 0.25], ["Sn", "4e", 0, 0, 0.3628]], "relaxed_in": "r²SCAN", "before_relaxation": {"source": "a calculated one from the Open Quantum Materials Database", "space_group": "I4/mmm", "cell": {"a": 4.657, "c": 11.16}, "sites": [["Ba", "2a", 0, 0, 0], ["Cu", "4d", 0, 0.5, 0.25], ["Sn", "4e", 0, 0, 0.3651]]}}, "notes_on_the_results": {"notes": ["Another structure of this formula, one built by analogy with a form of SrCu₂Sn₂, in space group C2/m, lies 20 meV per atom below the crystal. That structure has a formation energy of −0.382 eV per atom and 24.3 Å³ per atom, and is listed with 5 atoms in its primitive cell. On its own mesh of k-points, that structure's gap is zero in r²SCAN.", "The relaxed crystal is itself among the listed phases, one built by analogy with a form of BaAg₂Sn₂.", "No lower state came from starting with parallel spins."]}, "run_times": {"relaxation_and_ground_state": ["r²SCAN single point, 5 runs (5 atoms): from 6 s (256 k-points, light settings) to 11 s (864 k-points) on 4 vCPUs (AMD EPYC), summing to 42 s.", "r²SCAN relaxation (5 atoms, 400 k-points, 5 steps): 16 s on 4 vCPUs (AMD EPYC).", "r²SCAN relaxation (5 atoms, 864 k-points, 4 steps): 9 s on 16 vCPUs (AMD EPYC).", "r²SCAN single point with band energies (5 atoms, 400 k-points, bands at 153 k-points): 14 s on 4 vCPUs (AMD EPYC).", "r²SCAN single point with density of states (5 atoms, 147 k-points, 1,176-point k-mesh for the density of states): 11 s on 4 vCPUs (AMD EPYC).", "r²SCAN+SOC single point with density of states (5 atoms, 147 k-points, 1,176-point k-mesh for the density of states): 18 s on 16 vCPUs (AMD EPYC).", "Together these used 13 vCPU-minutes."]}}